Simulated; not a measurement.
{"layers_of": "Si", "formula": "Si", "series": "Only the coverage changes.", "face": "W(110)", "about": "Part of a network of reactions for the thermal atomic layer deposition of W on itself. The slab was cut from the crystal at rev-vdW-DF2's lattice (a = 3.172 Å), and is 6.7 Å thick, with its lowest 50% of atoms held. In rev-vdW-DF2's tests of this slab with Cl, CO and an adatom, a finer k-mesh than the energies' moved an energy of adsorption by up to 0.04 eV (2.1%), a wider cell (where the site was the same) by 0.010 eV (0.5%), and more held layers by 0.02 eV (0.8%), where the percentages are of those energies' mean size.", "method": "Plane-wave PAW DFT in our DFT code. rev-vdW-DF2 made the structures and vibrations, from starts that learned potentials proposed, and r²SCAN+rVV10, optB88-vdW and RPBE are single points on those structures. optB88-vdW is close kin to rev-vdW-DF2, so their agreement shows little. RPBE has no dispersion, so it binds large fragments too weakly, to the slab and to each other. A star marks what is adsorbed. Energies are electronic, with no zero-point energy unless they say so. PET-MAD ran with D3 dispersion. The slab is W64, with its lowest 32 atoms held, in a cell of 1.14 nm² by 22.5 Å, with a dipole correction. Its k-mesh is 3×3 for structures and 3×3 for energies, which are extrapolated from a Gaussian smearing of 0.2 eV. Each energy had a search for lower electronic states. rev-vdW-DF2's also tested for a magnet, and the other methods have spin only where it found one. Each layer is the lowest that was found with every copy whole and touching the slab, and with no atom of the slab over about 1.8 Å from its site. It has to repeat with the cell, so an order that doesn't fit is missed. Copies may not come within bonding distance, of about 1.25 single bonds, except by metal, Si or B atoms, or as bare P. Nothing here tests a layer against breaking up, or against a compound of the film.", "known_errors": ["Against 9 binding energies of H, O and small molecules on Ru, Rh and Ir, derived from measurements, the mean absolute error was 0.33 eV (29% of the mean size) in rev-vdW-DF2, 0.49 (43%) in r²SCAN+rVV10, 0.33 (29%) in optB88-vdW and 0.29 (25%) in RPBE. In rev-vdW-DF2, all of them were too strong. RPBE's error is mostly that of NH₃ and two alkanes, which it binds too weakly or not at all. In rev-vdW-DF2, 7 differences between them of over 0.2 eV (0.61 on average) were 25% off, and 100% had the right sign. So rev-vdW-DF2 missed our pass mark (0.2 eV and 25%, with differences under 50% off and 85% right in sign). Trends between faces are barely tested. No measured case had a halogen, a precursor or a large ligand, or was on Mo or a compound.", "Against the 7 densest layers seen in vacuum on Ru and Rh, the mean absolute error was 0.10 of a layer (17% of the mean size) in rev-vdW-DF2, 0.14 (23%) in r²SCAN+rVV10, 0.10 (17%) in optB88-vdW and 0.08 (14%) in RPBE. Ours end where one more molecule binds by under 30 kT, partly at assumed temperatures, and Cl's and Br's were 56% and 31% too dense in rev-vdW-DF2, though slow sticking may limit the measured ones. Against 2 measured falls of binding with coverage on Ru, the mean absolute error was 0.18 eV (41% of the mean size) in rev-vdW-DF2, 0.15 (34%) in r²SCAN+rVV10, 0.18 (40%) in optB88-vdW and 0.07 (16%) in RPBE. So rev-vdW-DF2 met our pass mark (20% in the layers, and 0.2 eV and 50% in the falls). No measured case was of a large ligand, or on Mo or a compound.", "For 42 random fragments and faces, a search twice as long from another seed differed by 0.010 eV a copy on average over 216 counts (4% of their mean change with coverage), and 0.24 at worst, where no atom of the slab had moved by over 0.8 Å. Where one had, it was 0.037 eV a copy on average over 69 counts (11% of their mean change with coverage), and 0.23 at worst.", "In 54 random cases with no spin in the narrower cells, VASP's r²SCAN+rVV10 gave the changes in a copy's mean energy with coverage within 0.011 eV of this program's on average (2.4% of their mean size), and 0.05 eV at worst."], "search": "At each count the learned potential PET-MAD began 64 to 96 relaxations, of ordered and random arrangements and of changes to the lowest. Another learned potential also ranked the lowest, with short anneals. DFT relaxed up to 4 of each count, and a lower one may exist.", "reaction": "SiH4(g) → Si* + 2 H2(g)", "how_to_read": "A further copy's energy is the mean for those added since the row before. Structures have z from the clean slab's highest atom. Only the last listed copy vibrates, with everything else still, and it needn't be a typical one.", "clean_face_in_rev-vdW-DF2": {"sides_Å": [[10.99, 0.0], [-3.66, 10.36]], "repeats_of_its_smallest_cell": 16, "work_function_eV": 5.02, "highest_atoms_Å": "W 0.00 0.00 -2.17; W -0.92 2.59 -2.17; W -1.83 5.18 -2.17; W -2.75 7.77 -2.17; W 2.75 0.00 -2.17; W 1.83 2.59 -2.17; W 0.92 5.18 -2.17; W 0.00 7.77 -2.17; W 5.49 0.00 -2.17; W 4.58 2.59 -2.17; W 3.66 5.18 -2.17; W 2.75 7.77 -2.17; W 8.24 0.00 -2.17; W 7.32 2.59 -2.17; W 6.41 5.18 -2.17; W 5.49 7.77 -2.17; W 0.92 1.30 0.00; W 0.00 3.88 0.00; W -0.92 6.47 0.00; W -1.83 9.06 0.00; W 3.66 1.30 0.00; W 2.75 3.88 0.00; W 1.83 6.47 0.00; W 0.92 9.06 0.00; W 6.41 1.29 0.00; W 5.49 3.89 0.00; W 4.58 6.47 0.00; W 3.66 9.06 0.00; W 9.16 1.29 0.00; W 8.24 3.88 0.00; W 7.32 6.47 0.00; W 6.41 9.06 0.00"}, "layers": [{"copies": 1, "per_nm²": 0.9, "each_further_copy_eV": {"rev-vdW-DF2": -1.29, "r²SCAN+rVV10": -1.42, "optB88-vdW": -1.16, "RPBE": -1.04, "range": "0.38 eV, 31% of their mean size (0.26 eV without RPBE)", "signs": "agree"}, "in_rev-vdW-DF2": {"copies_by_their_bonds": {"Si to 4 W": 1}, "bonds_to_the_slab_Å": {"Si–W": "2.45 to 2.81"}, "mean_bader_charge_e": -0.27, "work_function_eV": 5.03, "largest_move_of_a_slab_atom_Å": 0.09, "the_last_copy's_wavenumbers_cm-1": "140 270 329", "structure_Å": "Si 2.75 7.77 1.80"}}, {"copies": 3, "per_nm²": 2.6, "each_further_copy_eV": {"rev-vdW-DF2": -1.39, "r²SCAN+rVV10": -1.49, "optB88-vdW": -1.25, "RPBE": -1.1, "range": "0.39 eV, 30% of their mean size (0.24 eV without RPBE)", "signs": "agree"}, "mean_of_all_copies_eV": {"rev-vdW-DF2": -1.36, "r²SCAN+rVV10": -1.47, "optB88-vdW": -1.22, "RPBE": -1.08}, "in_rev-vdW-DF2": {"copies_by_their_bonds": {"Si to 4 W": 3}, "bonds_to_the_slab_Å": {"Si–W": "2.46 to 2.83"}, "to_the_nearest_other_copy_Å": "4.44", "mean_bader_charge_e": -0.27, "work_function_eV": 5.06, "largest_move_of_a_slab_atom_Å": 0.17, "the_last_copy's_wavenumbers_cm-1": "142 268 332", "structure_Å": "Si 9.16 5.18 1.82; Si 1.79 2.62 1.80; Si 5.53 7.74 1.81"}}, {"copies": 6, "per_nm²": 5.3, "each_further_copy_eV": {"rev-vdW-DF2": -1.23, "r²SCAN+rVV10": -1.31, "optB88-vdW": -1.07, "RPBE": -0.97, "range": "0.34 eV, 30% of their mean size (0.24 eV without RPBE)", "signs": "agree"}, "mean_of_all_copies_eV": {"rev-vdW-DF2": -1.29, "r²SCAN+rVV10": -1.39, "optB88-vdW": -1.14, "RPBE": -1.03}, "in_rev-vdW-DF2": {"copies_by_their_bonds": {"Si to 4 W": 5, "Si to 3 W": 1}, "bonds_to_the_slab_Å": {"Si–W": "2.48 to 3.13"}, "to_the_nearest_other_copy_Å": "2.44 to 2.48", "contacts_of_bonding_length_between_copies": {"Si–Si": 3}, "mean_bader_charge_e": -0.22, "work_function_eV": 5.11, "largest_move_of_a_slab_atom_Å": 0.14, "the_last_copy_is_bonded": "Si to 4 W", "the_last_copy's_wavenumbers_cm-1": "154 275 298", "structure_Å": "Si 6.50 5.12 1.91; Si 10.28 2.43 1.95; Si 6.99 2.72 1.98; Si 2.65 7.86 1.90; Si 0.18 7.64 1.91; Si 1.77 2.64 1.90"}}, {"copies": 9, "per_nm²": 7.9, "each_further_copy_eV": {"rev-vdW-DF2": -0.91, "r²SCAN+rVV10": -0.89, "optB88-vdW": -0.73, "RPBE": -0.64, "range": "0.27 eV, 34% of their mean size (0.18 eV without RPBE)", "signs": "agree"}, "mean_of_all_copies_eV": {"rev-vdW-DF2": -1.17, "r²SCAN+rVV10": -1.22, "optB88-vdW": -1.0, "RPBE": -0.9}, "in_rev-vdW-DF2": {"copies_by_their_bonds": {"Si to 4 W": 7, "Si to 3 W": 2}, "bonds_to_the_slab_Å": {"Si–W": "2.46 to 3.09"}, "to_the_nearest_other_copy_Å": "2.41 to 2.65", "contacts_of_bonding_length_between_copies": {"Si–Si": 7}, "mean_bader_charge_e": -0.16, "work_function_eV": 5.11, "largest_move_of_a_slab_atom_Å": 0.13, "the_last_copy_is_bonded": "Si to 4 W", "the_last_copy's_wavenumbers_cm-1": "139 220 303", "structure_Å": "Si 10.00 2.56 1.96; Si 5.41 7.68 1.95; Si 5.42 0.09 1.94; Si 9.15 5.08 2.05; Si 4.78 2.46 1.93; Si 7.37 10.47 1.98; Si 0.52 5.58 2.17; Si 7.81 8.07 2.21; Si -0.03 7.93 2.00"}}, {"copies": 12, "per_nm²": 10.5, "each_further_copy_eV": {"rev-vdW-DF2": -1.04, "r²SCAN+rVV10": -0.96, "optB88-vdW": -0.84, "RPBE": -0.74, "range": "0.30 eV, 34% of their mean size (0.20 eV without RPBE)", "signs": "agree"}, "mean_of_all_copies_eV": {"rev-vdW-DF2": -1.13, "r²SCAN+rVV10": -1.16, "optB88-vdW": -0.96, "RPBE": -0.86}, "in_rev-vdW-DF2": {"copies_by_their_bonds": {"Si to 4 W": 8, "Si to 3 W": 4}, "bonds_to_the_slab_Å": {"Si–W": "2.52 to 3.08"}, "to_the_nearest_other_copy_Å": "2.43 to 2.44", "contacts_of_bonding_length_between_copies": {"Si–Si": 8}, "mean_bader_charge_e": -0.13, "work_function_eV": 5.2, "largest_move_of_a_slab_atom_Å": 0.12, "the_last_copy_is_bonded": "Si to 4 W", "the_last_copy's_wavenumbers_cm-1": "155 230 301", "structure_Å": "Si 1.93 10.17 2.00; Si 5.71 7.75 2.00; Si -1.74 4.98 2.00; Si 8.81 7.37 2.23; Si -0.34 2.19 2.23; Si 11.08 -0.19 2.00; Si 7.55 2.56 2.00; Si 3.31 7.37 2.23; Si 2.05 2.56 2.00; Si 3.76 4.99 2.00; Si 5.15 2.19 2.23; Si 0.21 7.75 2.00"}}, {"copies": 16, "per_nm²": 14.1, "each_further_copy_eV": {"rev-vdW-DF2": -0.67, "r²SCAN+rVV10": -0.56, "optB88-vdW": -0.41, "RPBE": -0.39, "range": "0.28 eV, 55% of their mean size (0.26 eV without RPBE)", "signs": "agree"}, "mean_of_all_copies_eV": {"rev-vdW-DF2": -1.02, "r²SCAN+rVV10": -1.01, "optB88-vdW": -0.83, "RPBE": -0.74}, "in_rev-vdW-DF2": {"copies_by_their_bonds": {"Si to 3 W": 16}, "bonds_to_the_slab_Å": {"Si–W": "2.58 to 2.91"}, "to_the_nearest_other_copy_Å": "2.48 to 2.51", "contacts_of_bonding_length_between_copies": {"Si–Si": 20}, "mean_bader_charge_e": -0.09, "work_function_eV": 5.25, "largest_move_of_a_slab_atom_Å": 0.08, "the_last_copy's_wavenumbers_cm-1": "136 215 264", "structure_Å": "Si -3.48 10.16 2.11; Si -2.03 7.42 2.28; Si 5.30 2.24 2.28; Si 0.54 7.49 2.17; Si -0.78 10.22 2.12; Si 6.55 5.04 2.12; Si 1.06 5.03 2.12; Si 3.85 4.98 2.11; Si 3.47 7.42 2.28; Si -0.20 2.24 2.28; Si 4.72 10.21 2.12; Si 7.86 2.31 2.17; Si 5.68 -0.20 2.11; Si -1.65 4.97 2.11; Si 6.03 7.49 2.17; Si 2.37 2.31 2.17"}}, {"copies": 19, "per_nm²": 16.7, "each_further_copy_eV": {"rev-vdW-DF2": -0.09, "r²SCAN+rVV10": -0.13, "optB88-vdW": 0.05, "RPBE": 0.12, "range": "0.25 eV, of values near zero (0.18 eV without RPBE)", "signs": "differ"}, "mean_of_all_copies_eV": {"rev-vdW-DF2": -0.87, "r²SCAN+rVV10": -0.87, "optB88-vdW": -0.69, "RPBE": -0.61}, "in_rev-vdW-DF2": {"copies_by_their_bonds": {"Si to 3 W": 16, "no bond to the slab": 3}, "bonds_to_the_slab_Å": {"Si–W": "2.54 to 2.86"}, "to_the_nearest_other_copy_Å": "2.36 to 2.72", "contacts_of_bonding_length_between_copies": {"Si–Si": 33}, "mean_bader_charge_e": -0.1, "work_function_eV": 4.86, "largest_move_of_a_slab_atom_Å": 0.19, "the_last_copy_is_bonded": "Si to 3 W", "the_last_copy's_wavenumbers_cm-1": "208 258 330", "structure_Å": "Si -0.65 10.17 2.10; Si -3.10 9.96 2.17; Si -0.18 2.07 2.21; Si 5.18 9.64 2.17; Si 6.00 7.29 2.15; Si 9.00 1.18 3.54; Si 2.40 2.19 2.16; Si 0.93 9.05 3.55; Si 0.57 7.15 2.12; Si 0.05 4.07 3.54; Si -2.47 7.49 2.10; Si 7.44 2.38 2.16; Si 6.95 4.80 2.24; Si 3.29 7.39 2.13; Si 4.94 2.42 2.10; Si 2.61 10.03 2.12; Si 4.28 4.86 2.15; Si 1.80 4.86 2.17; Si 9.40 5.14 2.16"}}], "denser_layers": "With 20 copies DFT's relaxations left no such layer: a copy rose out of contact with the slab (5 starts). So the last row is where the search ended, and a real layer may saturate before or after it.", "unevenness": "In rev-vdW-DF2 these counts lie above patches of a thinner and a denser layer: 9 (0.19 eV a cell). Either the copies gather into islands, or the cell or the search missed a lower arrangement.", "whether_the_methods_agree_on_further_copies": {"margin_eV": 0.05, "on_each_member's_sign": {"agree": 6, "disagree": 1}, "on_each_pair's_order": {"agree": 21, "disagree": 0}}, "run_times": ["a search for a fragment's layers with the learned potential PET-MAD (89 atoms): 1,140 s on 16 vCPUs (AMD EPYC).", "anneals by molecular dynamics, and relaxations with a learned potential, and not DFT, 8 runs (65 to 84 atoms): 83 to 218 s each on one shared H100.", "relaxations with a learned potential, and not DFT, 8 runs (65 to 84 atoms): 1 to 2 s each on one shared H100.", "rev-vdW-DF2 relaxation of a slab in our DFT code, 32 runs (64 to 84 atoms): 67 to 454 s each on 16 vCPUs (AMD EPYC, Intel Xeon).", "rev-vdW-DF2 single point on a slab in our DFT code, with a search for lower electronic states, 9 runs (64 to 83 atoms): 35 to 692 s each on 16 vCPUs (AMD EPYC, Intel Xeon).", "r²SCAN+rVV10 single point on a slab in our DFT code, with a search for lower electronic states, 8 runs (64 to 83 atoms): 139 to 800 s each on 16 vCPUs (AMD EPYC, Intel Xeon).", "optB88-vdW single point on a slab in our DFT code, with a search for lower electronic states, 8 runs (64 to 83 atoms): 36 to 190 s each on 16 vCPUs (AMD EPYC, Intel Xeon).", "RPBE single point on a slab in our DFT code, with a search for lower electronic states, 8 runs (64 to 83 atoms): 32 to 88 s each on 16 vCPUs (AMD EPYC, Intel Xeon).", "rev-vdW-DF2 force constants of an adsorbate by finite differences in our DFT code, 7 runs (65 to 83 atoms): 150 to 502 s each on 16 vCPUs (AMD EPYC, Intel Xeon)."]}